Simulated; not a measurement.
{"step": "Ir(cyclo[CCHCHCHCH])(C2H4)2* → Ir(C2H4)2* + cyclo[CCHCHCHCH]*", "face": "Ir(111)", "about": "Part of a network of reactions for the thermal atomic layer deposition of Ir on itself. The slab was cut from the crystal at rev-vdW-DF2's lattice (a = 3.859 Å), and is 11.1 Å thick, with its lowest 67% of atoms held. In rev-vdW-DF2's tests of this slab with Cl, CO and an adatom, a finer k-mesh than the energies' moved an energy of adsorption by up to 0.02 eV (1.0%), a wider cell (where the site was the same) by 0.05 eV (2.3%), and more held layers by 0.06 eV (2.9%), where the percentages are of those energies' mean size.", "method": "Plane-wave PAW DFT in our DFT code. rev-vdW-DF2 made the structures and vibrations, from starts that learned potentials proposed, and r²SCAN+rVV10, optB88-vdW and RPBE are single points on those structures. optB88-vdW is close kin to rev-vdW-DF2, so their agreement shows little, and RPBE has no dispersion, so it binds large fragments too weakly. A star marks what is adsorbed. Each fragment is alone in its cell on a clean face, where a film that grows is crowded and rough. Energies are electronic, with no zero-point energy unless they say so. The slab is Ir150, with its lowest 100 atoms held, in a cell of 1.61 nm² by 30 Å, with a dipole correction. Its k-mesh is 2×2 shifted for structures and 3×3 shifted for energies, which are extrapolated from a Gaussian smearing of 0.2 eV. Each energy had a search for lower electronic states. rev-vdW-DF2's also tested for a magnet, and the other methods have spin only where it found one. Wavenumbers are with the slab held still, so by the reduced mass the stretch of a bond to one of its atoms is too low, by up to about half where that atom is much the lighter. Reactants and products are each at their lowest found, and apart, from runs that aren't among those timed here. Atoms count as bonded within 1.22 times the sum of their covalent radii plus 0.1 Å, and hollows of different stacking aren't told apart.", "search": "The learned potential PET-MAD began 32 scans, and refined the lowest, which it also tried at 24 other places. Another learned potential climbed from 32 copies of the lowest tops. DFT tried 3 of the lowest paths, and a lower one may exist. Moves between sites and conformers are taken to be faster than the step. One calculator jumped between all these structures, which is the likely cause of any warning on its trajectory's energy.", "known_errors": ["Against 15 barriers of small molecules on Ru, Rh, Ir and NiAl, derived from measurements (three are those of functionals that match molecular beams, one of them RPBE), the mean absolute error was 0.41 eV (46% of the mean size) in rev-vdW-DF2, 0.50 (55%) in r²SCAN+rVV10, 0.35 (39%) in optB88-vdW and 0.16 (18%) in RPBE. On average rev-vdW-DF2 put the 7 from the gas 0.56 eV (77%) too low, the 5 splittings on the surface 0.29 eV (31%) too low and the 3 recombinations 0.28 eV (22%) too high. In rev-vdW-DF2, 29 differences between them of over 0.2 eV (0.87 on average) were 58% off, and 86% had the right sign. So rev-vdW-DF2 missed our pass mark (0.2 eV and 25%, with differences under 50% off and 85% right in sign). RPBE met it. Trends between faces are barely tested. No measured case had a halogen, a precursor or a large ligand, or was on Mo or a silicide.", "In all 26 whole reactions that were checked against tabulated enthalpies (of metal halides, carbonyls and RuO₄), all four methods put the way from the gaseous precursor to the film too far uphill, by a mean 1.6 to 1.9 eV a molecule (47% to 57% of the mean size). Their spread doesn't show this error, and how it's shared among the steps is unknown.", "A random 162 steps were searched again on PET-MAD alone, about three times as hard and from another seed. In rev-vdW-DF2 its top was over 0.1 eV lower (about 14% of a typical barrier) in 24, and that much higher in 11. Only 10 of the lower ones were converged saddles that lead to the products, and those were at most 0.5 eV lower.", "As a test of the program alone, VASP made r²SCAN+rVV10 single points on the same structures for 1099 steps of smaller fragments without spin. Its barriers differed from our DFT code's by a mean 0.004 eV (0.6% of their mean size), and by at most 0.03."], "outcome": "The top is a saddle that was converged on DFT's forces, with a negative curvature along its mode. DFT relaxations from its two sides gave the structures before and after it. Those could stop at 0.05 eV/Å, so either may be a shelf and no true minimum. The saddle's mode hardly changes the reacting Ir–C distance, so it's mainly another motion, such as a turn, a slide or an approach to the slab.", "top_above_the_reactants_eV": {"rev-vdW-DF2": 0.83, "r²SCAN+rVV10": 0.88, "optB88-vdW": 0.73, "RPBE": 0.69, "range": "0.19 eV, 24% of their mean size (0.15 eV without RPBE)"}, "reaction_energy_eV": {"rev-vdW-DF2": 0.58, "r²SCAN+rVV10": 0.5, "optB88-vdW": 0.6, "RPBE": 0.51, "range": "0.10 eV, 18% of their mean size (0.10 eV without RPBE)", "signs": "agree"}, "rates": {"about": "By transition-state theory, at kT/h over the highest in free energy of the top and the two sides, with no tunnelling, diffusion or count of equivalent paths. Where two fragments meet, a constant is per site, and is to be multiplied by both coverages. The adsorbate's atoms vibrate harmonically on a rigid slab, with imaginary modes and those under 50 cm⁻¹ raised to that, which understates the entropy of what is loosely bound.", "°C": [200, 300, 400], "forward": {"rev-vdW-DF2_zero_point_change_to_the_top_eV": -0.06, "rev-vdW-DF2_prefactor_over_the_top_at_300_°C_per_s": "3.1e+13", "log10_rate_constant_per_s": {"rev-vdW-DF2": [5.3, 6.8, 7.8], "r²SCAN+rVV10": [4.7, 6.3, 7.4], "optB88-vdW": [6.3, 7.6, 8.5], "RPBE": [6.7, 8.0, 8.9], "range": [2.0, 1.7, 1.5], "range_without_RPBE": [1.6, 1.3, 1.1]}}, "backward": {"rev-vdW-DF2_zero_point_change_to_the_top_eV": 0.02, "rev-vdW-DF2_prefactor_over_the_top_at_300_°C_per_s": "4.4e+12", "log10_rate_constant_per_s": {"rev-vdW-DF2": [9.7, 10.3, 10.6], "r²SCAN+rVV10": [8.4, 9.1, 9.7], "optB88-vdW": [11.0, 11.3, 11.5], "RPBE": [10.5, 10.9, 11.2], "range": [2.6, 2.2, 1.8], "range_without_RPBE": [2.6, 2.2, 1.8]}}}, "in_rev-vdW-DF2": {"apart": {"Ir(cyclo[CCHCHCHCH])(C2H4)2*": "Ir to 3 Ir; C to 1 Ir (×5)", "Ir(C2H4)2*": "Ir to 3 Ir; C to 1 Ir", "cyclo[CCHCHCHCH]*": "C to 2 Ir; C to 1 Ir (×4)"}, "along_the_path": {"before": {"eV_against_the_top_on_the_structures_mesh": -0.68, "parting_Ir1–C14_Å": 2.09, "bonded": "Ir to 3 Ir; C to 1 Ir (×5)"}, "top": {"eV_against_the_top_on_the_structures_mesh": 0.0, "parting_Ir1–C14_Å": 3.17, "bonded": "Ir to 3 Ir; C to 2 Ir; C to 1 Ir (×2)"}, "after": {"eV_against_the_top_on_the_structures_mesh": -0.09, "parting_Ir1–C14_Å": 3.41, "bonded": "Ir to 3 Ir; C to 3 Ir; C to 1 Ir (×4)"}}, "at_the_top": {"bonds_to_the_slab_Å": {"Ir1–Ir(s)": [2.62, 2.66, 2.7], "C14–Ir(s)": [2.05, 2.4], "C15–Ir(s)": [2.15], "C21–Ir(s)": [2.12]}, "own_bonds_Å": {"Ir1–C2": 2.14, "Ir1–C5": 2.15, "C2–C5": 1.42, "Ir1–C8": 2.15, "Ir1–C11": 2.16, "C8–C11": 1.42, "C14–C15": 1.47, "C15–C17": 1.46, "C17–C19": 1.39, "C14–C21": 1.48, "C19–C21": 1.47}, "bader_charge_e": 0.02, "bader_charges_e": {"Ir1": 0.35, "C2": -0.1, "C5": -0.08, "C8": -0.1, "C11": -0.08, "C14": -0.18, "C15": -0.11, "C17": -0.04, "C19": -0.06, "C21": -0.11}, "work_function_eV": {"clean": 5.75, "with_it": 4.75}, "d_band_centre_of_the_bonded_atoms_when_clean_eV": -2.13, "largest_move_of_a_slab_atom_Å": 0.24, "wavenumbers_cm-1": "45 52 57 83 89 112 121 126 176 187 204 217 251 310 383 396 413 478 490 593 622 693 710 734 768 780 791 793 798 812 861 877 879 935 948 955 961 967 978 1007 1061 1095 1164 1166 1185 1191 1225 1245 1314 1407 1415 1420 1467 1475 2958 3000 3001 3003 3052 3055 3069 3074 3083 3090 3116 3133", "structure_Å": "Ir1 0.00 0.00 2.25; C2 1.13 1.36 3.46; H3 1.43 0.89 4.40; H4 1.95 1.78 2.87; C5 -0.18 1.87 3.30; H6 -0.90 1.81 4.12; H7 -0.37 2.70 2.60; C8 -0.65 -0.89 4.10; H9 -0.43 -0.26 4.97; H10 -0.28 -1.92 4.17; C11 -1.79 -0.60 3.30; H12 -2.43 0.25 3.53; H13 -2.30 -1.39 2.75; C14 0.00 -3.13 1.75; C15 1.19 -3.90 2.14; H16 2.12 -3.44 2.50; C17 0.74 -5.21 2.61; H18 1.40 -5.99 2.99; C19 -0.64 -5.27 2.55; H20 -1.26 -6.08 2.94; C21 -1.17 -3.98 2.08; H22 -2.07 -3.56 2.53; Ir(s) -0.08 -1.74 0.24; Ir(s) -1.43 0.64 0.06; Ir(s) 1.30 0.62 0.07; Ir(s) 1.35 -4.09 0.01; Ir(s) -1.49 -4.11 -0.01"}}, "notes": ["Whatever has over nine atoms other than H is in a wider cell than the rest. Each energy is taken against its own cell's clean slab."], "doubts": ["Some of these results are doubtful; see the notes after them."], "notes_on_the_results": {"doubts": ["Ir(cyclo[CCHCHCHCH])(C2H4)2* has a ring that lies on the slab, and holds its Ir by only one carbon, so it's well on the way to splitting.", "On a rigid slab the saddle has no imaginary mode, so its lowest one is left out of the rates."]}, "run_times": ["a search for a fragment's poses with the learned potential PET-MAD (172 atoms): 2,112 s on 16 vCPUs (AMD EPYC).", "a search for a step's saddles with the learned potential PET-MAD (172 atoms): 3,691 s on 16 vCPUs (AMD EPYC).", "rev-vdW-DF2 search for a saddle and its ends in our DFT code, with the learned potential PET-MAD choosing the steps, 2 runs (172 atoms): 2,995 to 4,083 s each on 16 vCPUs (AMD EPYC).", "rev-vdW-DF2 relaxation of a slab in our DFT code (150 atoms): 177 s on 16 vCPUs (AMD EPYC).", "a run of our DFT code that needed more memory, 2 runs (150 to 172 atoms): 260 to 427 s each on 16 vCPUs (AMD EPYC).", "rev-vdW-DF2 single point on a slab in our DFT code, with a search for lower electronic states, 2 runs (150 to 172 atoms): 838 to 962 s each on 32 vCPUs (AMD EPYC).", "r²SCAN+rVV10 single point on a slab in our DFT code, with a search for lower electronic states, 2 runs (150 to 172 atoms): 475 to 994 s each on 16 vCPUs (AMD EPYC).", "optB88-vdW single point on a slab in our DFT code, with a search for lower electronic states, 2 runs (150 to 172 atoms): 189 to 341 s each on 16 vCPUs (AMD EPYC).", "RPBE single point on a slab in our DFT code, with a search for lower electronic states, 2 runs (150 to 172 atoms): 123 to 331 s each on 16 vCPUs (AMD EPYC).", "rev-vdW-DF2 single point on a slab in our DFT code, with a search for lower electronic states (150 atoms): 111 s on 16 vCPUs (AMD EPYC).", "searches for saddles and their ends with a learned potential, and not DFT (172 atoms): 26 s on one shared H100.", "rev-vdW-DF2 force constants of an adsorbate by finite differences in our DFT code, 4 runs (172 atoms): 2,759 to 3,179 s each on 16 vCPUs (AMD EPYC)."]}